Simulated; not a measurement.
{"formula": "LuAgSn", "space_group": "P6_3mc", "property": "Bader charges", "method": {"name": "r²SCAN, with Bader's analysis of the density", "program": "our DFT code", "known_error": "In our tests on over 100 crystals, our DFT code's and VASP's mean charges of an element differed by 0.01 e in the median, and by about 0.3 e at most, in perchlorates, where our DFT code's match a calculation with all the electrons."}, "notes": ["A Bader charge is not an oxidation state: in a salt it's usually smaller, and in an alloy it also counts how the atoms share the space.", "Our own script averages the atoms' charges, and gives any maximum of the density on a bond between two like atoms of a non-metal or metalloid to those atoms.", "Electrons between the atoms, as in an electride, count as an atom's unless the density has a maximum there.", "The values leave out spin–orbit coupling."], "structure": {"cell": {"a": 4.654, "c": 7.287}, "sites": [["Lu", "2a", 0, 0, 0], ["Ag", "2b", "1/3", "2/3", 0.178], ["Sn", "2b", "1/3", "2/3", 0.7788]], "relaxed_in": "r²SCAN", "starting_structure": "a calculated one from the Materials Project"}, "values": {"mean_charges_e": {"Lu": 1.61, "Ag": -0.82, "Sn": -0.79}, "mean_basin_volumes_Å3": {"Lu": 16.4, "Ag": 23.3, "Sn": 28.6}}, "ground_state": {"method": "r²SCAN", "program": "our DFT code", "energy_above_hull_meV_per_atom": 0, "magnetic_order": "none"}, "run_times": {"this_property": ["Our DFT code, r²SCAN single point with Bader charges (6 atoms, 847 k-points): 24 s on 4 vCPUs (AMD EPYC)."]}}